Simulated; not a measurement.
{"formula": "BaCaCuSi3", "space_group": "Fmmm", "property": "Bader charges", "method": {"name": "r²SCAN, with Bader's analysis of the density", "program": "our DFT code", "known_error": "In our tests on over 100 crystals, our DFT code's and VASP's mean charges of an element differed by 0.01 e in the median, and by about 0.3 e at most, in perchlorates, where our DFT code's match a calculation with all the electrons."}, "notes": ["A Bader charge is not an oxidation state: in a salt it's usually smaller, and in an alloy it also counts how the atoms share the space.", "Our own script averages the atoms' charges, and gives any maximum of the density on a bond between two like atoms of a non-metal or metalloid to those atoms.", "Electrons between the atoms, as in an electride, count as an atom's unless the density has a maximum there."], "values": {"mean_charges_e": {"Ba": 1.19, "Ca": 1.44, "Cu": -0.52, "Si": -0.7}, "mean_basin_volumes_Å3": {"Ba": 25.7, "Ca": 15.5, "Cu": 20.5, "Si": 25.3}}, "structure": {"cell": {"a": 8.248, "b": 9.486, "c": 14.075}, "sites": [["Ba", "8h", 0, 0.2472, 0], ["Ca", "8f", 0.25, 0.25, 0.25], ["Cu", "8i", 0, 0, 0.3323], ["Si", "8i", 0, 0, 0.171], ["Si", "16n", 0.2488, 0, 0.413]], "relaxed_in": "r²SCAN", "starting_structure": "a calculated one from the Open Quantum Materials Database"}, "ground_state": {"method": "r²SCAN", "program": "our DFT code", "energy_above_hull_meV_per_atom": 28, "magnetic_order": "none"}, "run_times": {"this_property": ["Our DFT code, r²SCAN single point with Bader charges (12 atoms, 360 k-points): 13 s on 16 vCPUs (AMD EPYC)."]}}